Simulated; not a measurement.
{"formula": "Ca4ScIn5", "space_group": "P4/mmm", "property": "electric field gradients and quadrupole couplings", "method": {"name": "r²SCAN", "program": "dft", "known_error": "In our tests on 74 crystals, 83 quadrupole couplings of various elements lay typically 10% from the measured ones, and within 25% four times in five, though small ones can be far off."}, "notes": ["The gradients are for atoms at rest. Vzz is the tensor's principal value of largest size. A coupling is the size of eQVzz/h, for the isotope's tabulated quadrupole moment Q (Stone, IAEA, INDC(NDS)-0833, 2021). A site's number counts its element's sites in the structure's order.", "Spin–orbit coupling is left out, which can move the gradients at and beside In. In our tests it moved some heavy elements' by next to nothing, and Bi's in Bi₂Se₃ by over half."], "caution": "Some of these results are doubtful; see the notes after them.", "values": {"sites": {"Ca1": {"Vzz_1e21_V_per_m2": -0.48, "asymmetry": 0.0, "isotope": "43Ca", "quadrupole_coupling_size_MHz": 0.477, "highest_NQR_line_MHz": 0.102}, "Ca2": {"Vzz_1e21_V_per_m2": 0.0}, "Sc": {"Vzz_1e21_V_per_m2": 1.72, "asymmetry": 0.0, "isotope": "45Sc", "quadrupole_coupling_size_MHz": 9.14, "highest_NQR_line_MHz": 1.96}, "In1": {"Vzz_1e21_V_per_m2": 0.19, "asymmetry": 0.0, "Vzz_axis": "along c", "isotope": "115In", "quadrupole_coupling_size_MHz": 3.53, "highest_NQR_line_MHz": 0.589}, "In2": {"Vzz_1e21_V_per_m2": 1.13, "asymmetry": 0.0, "Vzz_axis": "along c (towards a neighbouring In)", "isotope": "115In", "quadrupole_coupling_size_MHz": 21.1, "highest_NQR_line_MHz": 3.52}, "In3": {"Vzz_1e21_V_per_m2": -2.29, "asymmetry": 0.0, "Vzz_axis": "along c", "isotope": "115In", "quadrupole_coupling_size_MHz": 42.8, "highest_NQR_line_MHz": 7.13}}}, "structure": {"cell": {"a": 3.759, "c": 19.101}, "sites": [["Ca", "2g", 0, 0, 0.1908], ["Ca", "2g", 0, 0, 0.3967], ["Sc", "1a", 0, 0, 0], ["In", "1d", 0.5, 0.5, 0.5], ["In", "2h", 0.5, 0.5, 0.0849], ["In", "2h", 0.5, 0.5, 0.2938]], "relaxed_in": "r²SCAN", "starting_structure": "a calculated one from the Alexandria database"}, "ground_state": {"method": "r²SCAN", "program": "dft", "energy_above_hull_meV_per_atom": 20, "magnetic_order": "none"}, "notes_on_the_results": {"notes": ["At In1, a coarser mesh of k-points changes the gradient by 18%.", "By Löwdin's projections, In1's p orbital along the axis of Vzz holds 0.80 electrons, and the two across it 0.77 each on average; In2's p orbital along the axis of Vzz holds 0.79 electrons, and the two across it 0.83 each on average; In3's p orbital along the axis of Vzz holds 0.83 electrons, and the two across it 0.78 each on average. These counts move charge from anions to cations, so they compare only between sites with like neighbours, and to about 0.03 electron. In our tests an imbalance of under 0.2 electron followed the gradient poorly.", "At Ca2, Vzz is under 0.005 in size, and is counted as zero.", "At Ca1 and Sc, a coarser mesh of k-points may change the gradient by up to a quarter, or by 0.04 × 10²¹ V/m² where it is small."]}, "run_times": {"this_property": ["r²SCAN single point with electric field gradients (10 atoms, 1,452 k-points): 14 s on 16 vCPUs (AMD EPYC).", "r²SCAN single point with electric field gradients (10 atoms, 676 k-points): 18 s on 4 vCPUs (AMD EPYC).", "r²SCAN single point (10 atoms, 507 k-points): 31 s on 4 vCPUs (AMD EPYC).", "Together these used 7.0 vCPU-minutes."]}}